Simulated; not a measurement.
{"formula": "LaGdO2I2", "space_group": "P4mm", "property": "magnetic ordering temperature, exchange couplings and magnons", "method": {"name": "r²SCAN+rVV10 fit to collinear orders' energies, with a classical Monte Carlo", "program": "The DFT code and UppASD 6.0.2", "known_error": "Our tests had too few crystals with such spins to give its error."}, "notes": ["These values belong to the calculated collinear order, which may well not be the real one, and another order would have others.", "The couplings are from the energies of collinear orders, with the relaxed crystal held. 14 runs were made, in cells of up to 24 atoms. The k-meshes have 16 to 36 points.", "The Curie–Weiss temperature is much rougher than an ordering temperature, and can have the wrong sign where couplings compete.", "A coupling's neighbours are the number of such pairs that an atom of its first site has, on average.", "With the same couplings, quantum spins S would have mean-field and Curie–Weiss temperatures (S + 1)/S times as large as these classical ones.", "The model leaves out the spins' dipolar energy, which matters where they order at a few kelvin.", "The values leave out spin–orbit coupling.", "The remaining notes are on the crystal's structure and ground state.", "The gap in r²SCAN+rVV10 is typically 20 to 30% too narrow, by our tests.", "With spin–orbit coupling a gap in r²SCAN+rVV10 is usually too narrow, so it needn't be nearer the real one than the gap without.", "r²SCAN+rVV10 can choose the wrong magnetic order, or give one to a crystal that really has none."], "caution": "Some of these results are doubtful; see the notes after them.", "values": {"neel_temperature_K": 2.7, "mean_field_temperature_K": 5.9, "curie_weiss_temperature_K": -6.9, "model_keeps_the_order": null, "magnon_bandwidth_meV": null, "mean_spins_with_what_they_induce_μB": {"Gd": 7.0}, "chief_couplings": [{"pair": "Gd–Gd", "distance_Å": 4.05, "neighbours": 4, "spins": "opposed", "J_meV": -0.41}, {"pair": "Gd–Gd", "distance_Å": 5.73, "neighbours": 4, "spins": "parallel", "J_meV": -0.02}, {"pair": "Gd–Gd", "distance_Å": 8.11, "neighbours": 4, "spins": "parallel", "J_meV": -0.01}, {"pair": "Gd–Gd", "distance_Å": 9.2, "neighbours": 2, "spins": "parallel", "J_meV": 0.0}]}, "structure": {"cell": {"a": 4.054, "c": 9.202}, "sites": [["La", "1a", 0, 0, 0], ["Gd", "1b", 0.5, 0.5, 0.2514], ["O", "2c", 0.5, 0, 0.1334], ["I", "1a", 0, 0, 0.4533], ["I", "1b", 0.5, 0.5, 0.7931]], "relaxed_in": "r²SCAN+rVV10", "starting_structure": "a calculated one from the Open Quantum Materials Database"}, "ground_state": {"method": "r²SCAN+rVV10", "program": "dft", "energy_above_hull_meV_per_atom": 13, "magnetic_order": "antiferromagnetic"}, "notes_on_the_results": {"notes": ["They are fitted to E = −Σ J e·e over pairs of unit vectors, so a positive J favours parallel spins. There are 4 couplings, out to 9.2 Å, which take in those of longer bonds. The fit misses the energies by 0.00 meV per spin, where those energies span 1.7 meV per spin.", "All of one atom's couplings add up to: Gd +1.53 meV. In such a sum each counts as positive where it favours this order. In the model, parallel spins lie 1.7 meV per spin above this order, with the structure held.", "Cooled in UppASD, the model ends in another collinear order, under 0.01 meV per spin below this order. That gain is 0.4% of the cooled state's energy. In that state the Gd–Gd pairs at 9.20 Å that are parallel in this order have a mean cosine of −1.00. The gain is under twice what the fit misses its own energies by, so it doesn't show which state is really lower.", "In a classical Monte Carlo (UppASD) the cooled state orders at 2.7 K, against 5.9 K in mean field. That state isn't the collinear order that was calculated, but is nearly level with it and has no net moment either, so its temperatures are taken for the crystal's. In one direction its order has next to no stiffness, since its layers or chains are hardly coupled or since couplings cancel, and a lone layer or chain of such spins never quite orders. So the Monte Carlo's figure is only an estimate: the temperature at which the order spreads across the finite sample that was simulated, or across one of its layers. Whether and where the real crystal orders would depend on its anisotropy and on quantum fluctuations, which are left out."]}, "run_times": {"this_property": ["r²SCAN+rVV10 single point, 14 runs (spin-polarised): from 16 s (12 atoms, 32 k-points) to 70 s (24 atoms, 16 k-points) on 4 vCPUs (Intel Xeon), summing to 7.3 min.", "UppASD, classical Heisenberg Monte Carlo temperature scan with the model's ground state (2 spins and 14 couplings per cell, supercells of some thousands of spins): 41 s on 16 vCPUs (AMD EPYC).", "Together these used 40 vCPU-minutes."]}}